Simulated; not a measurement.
{"formula": "BaMo2TeO9", "space_group": "P2_1", "property": "piezoelectric response", "method": {"name": "r²SCAN, from the Berry phases and stresses of strained cells, the Born charges and the vibrations at Γ, at 0 K", "program": "dft", "known_error": "In our tests of r²SCAN on three crystals like wurtzite, d₃₃ was 2 to 20% from the measured one, and a soft crystal's coefficients, or those whose electrons' and atoms' parts largely cancel, can be much further off."}, "notes": ["The coefficients are the independent ones of one domain, in Voigt's notation, with x along a and y in the plane of a and b. e is for a held strain, and d for a free crystal. Both change sign in the inverted crystal.", "The values leave out spin–orbit coupling.", "The remaining notes are on the crystal's structure and ground state.", "In a wide-gap oxide of Ti, V, Nb, Ta, Mo or W, the gap in r²SCAN is typically 0 to 15% below the measured edge of absorption, by our tests."], "structure": {"cell": {"a": 5.566, "b": 7.488, "c": 8.852, "beta": 90.74}, "sites": [["Ba", "2a", 0.2221, 0, 0.4333], ["Mo", "2a", 0.2759, 0.5273, 0.2719], ["Mo", "2a", 0.2893, 0.7065, 0.8254], ["Te", "2a", 0.1168, 0.2682, 0.9227], ["O", "2a", 0.0029, 0.1492, 0.6947], ["O", "2a", 0.0393, 0.4864, 0.8312], ["O", "2a", 0.0484, 0.3492, 0.1289], ["O", "2a", 0.2103, 0.6868, 0.0578], ["O", "2a", 0.211, 0.7237, 0.6343], ["O", "2a", 0.2737, 0.3727, 0.4183], ["O", "2a", 0.4716, 0.9081, 0.8566], ["O", "2a", 0.4844, 0.0495, 0.171], ["O", "2a", 0.4823, 0.6845, 0.3363]], "relaxed_in": "r²SCAN", "starting_structure": "a measured one from the Crystallography Open Database"}, "values": {"largest_longitudinal_e_C_per_m2": 1.34, "largest_longitudinal_d_pC_per_N": 20.6, "largest_shear_d_pC_per_N": 47.4, "size_of_hydrostatic_d_pC_per_N": 9.1, "largest_longitudinal_g_mV_m_per_N": 80.6, "largest_thickness_coupling_k2_percent": 8.2, "largest_shear_thickness_coupling_k2_percent": 17.8, "largest_clamped_film_e31f_C_per_m2": 1.15, "largest_harvesting_figure_GPa": 5.1, "e_C_per_m2": {"e14": 0.49, "e16": 0.94, "e21": 0.29, "e22": 1.13, "e23": 0.38, "e25": 0.07, "e34": 0.2, "e36": 0.36}, "d_pC_per_N": {"d14": 18.9, "d16": 39.9, "d21": -0.2, "d22": 10.1, "d23": -0.8, "d25": 1.2, "d34": 7.5, "d36": 15.4}, "elastic_constants_GPa": {"C11": 77.8, "C12": 32.5, "C13": 31.9, "C22": 116, "C23": 47.0, "C33": 110, "C44": 34.9, "C55": 27.2, "C66": 25.6, "C15": 0.1, "C25": 3.7, "C35": -2.0, "C46": -4.2}}, "ground_state": {"method": "r²SCAN", "program": "dft", "energy_above_hull_meV_per_atom": 4, "magnetic_order": "none"}, "notes_on_the_results": {"notes": ["The longitudinal e is largest in size along (x, y, z) = (0.58, 0.76, 0.29), at +1.34 C/m². Of that, −0.13 comes from the electrons with the atoms held, and +1.47 from the atoms' shifts.", "A plate's most nearly longitudinal thickness vibration has a coupling k² of up to 8.2%, with the plate's normal along (x, y, z) = (0.68, 0.68, 0.25). Along it, the static permittivity with the cell held is 25.1, and the stiffness against stretching is 90 GPa. A shear thickness vibration's k² is up to 17.8%, with the normal along (x, y, z) = (0.92, 0.00, 0.40). Its motion is along (x, y, z) = (0.00, 1.00, 0.00), with an e of 1.14 C/m² in size and a stiffness at zero field of 24.0 GPa. The static permittivity along that normal is 28.1.", "In a film that its substrate holds in the plane, the transverse coefficient e₃₁,f, which is the charge on its faces for a stretch in the plane, is up to 1.15 C/m² in size, with the film's normal along (x, y, z) = (0.87, 0.47, 0.18). With that normal, e₃₁,f is −1.15 C/m² for a stretch along (x, y, z) = (−0.36, 0.83, −0.42), against −0.26 for one across that. Of the −1.15, +0.13 comes from the electrons with the atoms held, and −1.28 from the atoms' shifts. The harvesting figure e₃₁,f²/ε is up to 5.1 GPa, with the normal along (x, y, z) = (0.87, 0.48, 0.13), where e₃₁,f is 1.14 C/m² in size and the film's relative permittivity is 28.8.", "In size, the largest longitudinal d is 20.6 pC/N, along (x, y, z) = (0.70, 0.65, 0.30). The largest voltage coefficient g of a plate with electrodes on its faces, which is d over the free crystal's permittivity, both along its normal, is 80.6 mV m/N, along (x, y, z) = (0.63, 0.73, 0.28). The largest shear coefficient of any cut is 47.4 pC/N in size, with the field along (x, y, z) = (0.92, 0.00, 0.39), and the shear in a plane that contains the field. The hydrostatic coefficient, which is the polarisation that an equal pressure on all sides gives, is 9.1 pC/N in size. For a field along the polar axis, in whichever sense gives the larger result, the least of the three principal strain coefficients is −1.2 pC/N."]}, "run_times": {"this_property": ["r²SCAN DFPT Γ-point phonons, permittivity and Born charges with their ground state (26 atoms, 24 k-points, further k-points of its own for the field's response): 2.4 min on 16 vCPUs (Intel Xeon).", "r²SCAN DFPT Γ-point phonons with their ground state (26 atoms, 96 k-points): 7.7 min on 16 vCPUs (Intel Xeon).", "r²SCAN single point with Berry-phase polarisation, 9 runs (26 atoms, 60 k-points): 19 to 30 s each on 16 vCPUs (Intel Xeon), summing to 3.6 min.", "Together these used 3.6 vCPU-hours."]}}